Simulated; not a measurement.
{"formula": "Mg8Au3Sn2", "space_group": "Cmmm", "property": "Mössbauer parameters", "of": {"nucleus": "119Sn"}, "method": {"name": "r²SCAN", "program": "dft", "known_error": "In our tests its isomer shifts missed 27 measured ones by 0.12 mm/s on average, and its splittings were typically a quarter off, and too large for tin(II)."}, "notes": ["The parameters are for atoms at rest. Velocities are for the γ ray of 23.87 keV. The splitting has the sign of eQVzz, for the excited level's tabulated quadrupole moment Q of −132 mb (Stone, IAEA, INDC(NDS)-0833, 2021).", "The isomer shift is against CaSnO₃ or SnO₂, from the density at the nucleus by a straight line that is fitted to the measured shifts of 27 sites. How well it ranks similar crystals hasn't been tested.", "Spin–orbit coupling is left out, which can move the gradients at and beside Au and Sn. In our tests it moved some heavy elements' by next to nothing, and Bi's in Bi₂Se₃ by over half."], "values": {"sites": {"Sn": {"isomer_shift_mm_per_s": 1.93, "quadrupole_splitting_mm_per_s": -0.77, "Vzz_1e21_V_per_m2": 9.31, "asymmetry": 0.06, "Vzz_axis": "along b"}}}, "structure": {"cell": {"a": 9.21, "b": 13.65, "c": 4.606}, "sites": [["Mg", "4i", 0, 0.1131, 0], ["Mg", "4i", 0, 0.3758, 0], ["Mg", "8q", 0.2485, 0.3808, 0.5], ["Au", "2c", 0.5, 0, 0.5], ["Au", "4g", 0.2535, 0, 0], ["Sn", "4j", 0, 0.2422, 0.5]], "relaxed_in": "r²SCAN", "starting_structure": "a calculated one from the Alexandria database"}, "ground_state": {"method": "r²SCAN", "program": "dft", "energy_above_hull_meV_per_atom": 61, "magnetic_order": "none"}, "notes_on_the_results": {"notes": ["By Löwdin's projections, Sn's valence shell holds 1.76 s and 4.44 p electrons, of which the p orbital along the axis of Vzz holds 1.39 electrons, and the two across it 1.52 each on average. These counts move charge from anions to cations, so they compare only between sites with like neighbours, and to about 0.03 electron. In our tests an imbalance of under 0.2 electron followed the gradient poorly. In a few test crystals an s electron was worth about +3.6 mm/s of shift, and a p electron −0.4."]}, "run_times": {"this_property": ["r²SCAN single point with electric field gradients, 2 runs (13 atoms): 8 s (324 k-points) and 10 s (672 k-points) on 16 vCPUs (AMD EPYC).", "r²SCAN single point (13 atoms, 324 k-points): 12 s on 16 vCPUs (AMD EPYC).", "Together these used 8.0 vCPU-minutes."]}}